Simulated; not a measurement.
{"formula": "Rb3ScPa2Te6", "space_group": "C2/m", "property": "magnetic ground state among collinear orders", "method": {"name": "r²SCAN+rVV10", "program": "dft", "known_error": "On compounds of Ce, Yb and the actinides in our tests, it told rightly whether a magnet has a net moment or is an antiferromagnet in 29 of 41, and gave moments to 30 of 43 that have no magnetic order. Its competing phases and elements may have used any of our builds. Put on one zero, their energies agreed within 0.13 meV per atom in nine of ten, but about one magnetic run in fifty ended in another state."}, "notes": ["The moments are spins alone, and a site's is that within a sphere whose radius is about 0.4 of its atom's shortest bond.", "A label such as Te1 counts that element's sites, in the structure's order.", "The values with spin–orbit coupling rest on a further run, with no atom moved and the spins started along c. All the others leave it out.", "Few compounds of Pa have been made, so a missing competing phase is likelier than usual.", "A partly filled 5f shell has several states in r²SCAN, and a calculation can end in one that is up to 0.1 eV per atom above the lowest, with another gap and another ranking of the magnetic orders. In our tests, r²SCAN's volumes for metals with moments on uranium, plutonium or americium ran from 6% too small to 15% too large.", "DFT can miss strong correlation in the 5f bands of protactinium, so the real states at the Fermi level may be quite different.", "r²SCAN+rVV10 can give a metal moments that are too large, or that the real one lacks, and can choose the wrong order."], "caution": "Some of these results are doubtful; see the notes after them.", "values": {"magnetic_order": "antiferromagnetic", "kind_of_order_is_decided_in_this_method": false, "net_moment_μB_per_formula_unit": 0.0, "site_moments_μB": {"Sc": [0.26, -0.26], "Pa": [1.41, -1.41], "Te1": [0.03, -0.03], "Te2": [0.03, -0.03]}, "with_spin_orbit": {"sizes_of_spin_moments_μB": {"Sc": 0.27, "Pa": 1.28}}, "without_it_on_the_same_k_points": {"sizes_of_spin_moments_μB": {"Sc": 0.26, "Pa": 1.41}}, "list_of_orders": [{"order": "the ground state's order (spins opposed in none of the Pa–Pa pairs at 4.29 Å, none at 4.45 Å and all at 8.97 Å)", "energy_meV_per_magnetic_atom": -2.3}, {"order": "parallel spins", "energy_meV_per_magnetic_atom": 0}, {"order": "spins opposed in none of the Pa–Pa pairs at 4.29 Å, half at 4.45 Å and all at 8.97 Å", "energy_meV_per_magnetic_atom": 32}, {"order": "spins opposed in none of the Pa–Pa pairs at 4.29 Å, half at 4.45 Å and none at 8.97 Å", "energy_meV_per_magnetic_atom": 33}, {"order": "spins opposed in all of the Pa–Pa pairs at 4.29 Å, half at 4.45 Å and all at 8.97 Å", "energy_meV_per_magnetic_atom": 71}]}, "structure": {"cell": {"a": 7.625, "b": 13.149, "c": 8.961, "beta": 106.4}, "sites": [["Rb", "2a", 0, 0, 0], ["Rb", "4g", 0, 0.3275, 0], ["Sc", "2d", 0, 0.5, 0.5], ["Pa", "4h", 0, 0.1631, 0.5], ["Te", "4i", 0.2515, 0, 0.7083], ["Te", "8j", 0.2263, 0.339, 0.7021]], "relaxed_in": "r²SCAN+rVV10", "starting_structure": "a calculated one from the Alexandria database"}, "ground_state": {"method": "r²SCAN+rVV10", "program": "dft", "energy_above_hull_meV_per_atom": 26}, "notes_on_the_results": {"notes": ["By their coarse meshes of k-points, the list's energies can be several meV off.", "The moments on protactinium are the spins alone, without the orbital moment, which opposes the spin and is usually as large or larger. The real moments on protactinium, and their order, may be quite different, and in many such metals they vanish.", "The magnetic order is undecided, since the lowest states are too close to rank with confidence. One of them has a net moment of 4.0 μB per formula unit, and the values are for another. Spins are parallel out to 8.86 Å, and opposed in all of the Pa–Pa pairs at 8.96 Å and in all at 8.99 Å. The spins form alternating (001) layers, 8.6 Å apart.", "This is the lowest state found from 13 collinear starts. The list's distances and energies, per Pa, are from rougher runs with fewer k-points, on the structure relaxed from parallel spins. With the two compared states relaxed and with the full k-points, this state lies 1.7 meV per Pa below parallel spins. The list leaves out further states, from +63 up."]}}